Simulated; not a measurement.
{"what": "Modifying a surface, as before an etch: added N, on bare Mo(110)", "coverage": "12 N atoms in the cell, which is 14.3 per nm², or 1 for each (1×1) cell of the unreconstructed face", "series": "The coverage changes, through 1, 3, 4, 6, 9 and 12 in the cell.", "method": "Plane-wave PAW DFT in our DFT code, with a smooth cutoff centred on 570 eV, a shifted 4×4 mesh, a dipole correction, and Gaussian smearing of 0.2 eV, extrapolated to zero. Slabs and gases were relaxed in r²SCAN+rVV10. RPBE and rev-vdW-DF2 are single points on the r²SCAN+rVV10 structures and lattice, and of those only rev-vdW-DF2 has dispersion. The cell keeps the untreated lattice, so a modified layer can be strained. Energies have no zero-point, thermal or spin–orbit terms, and none is a barrier. Each slab's energy had a search for lower electronic states, spin-polarised ones included. Each gas is the lowest of a few shapes, in each functional's own lowest spin, which needn't be the measured ground state.", "starting_surface": "Mo₆₀, over 83.9 Å². The slab was cut from the bulk crystal, with 5 atomic layers. The lowest 2 are held at the bulk's places.", "search": "Basin hopping with short anneals, on the learned potentials PET-MAD-XS and PET-MAD-S (1.6), which have no spin, tried 21,572 structures, with the added atoms on the surface, in its bonds and beneath it. From the lowest, 200 more were tried on another learned potential. The lowest structures on like materials and at a lower coverage (repeated at other sites) were also tried here, first on a learned potential. The surface's own atoms could move, but none was added or lost. A structure didn't count if a molecule had come off, if two like added atoms had bonded, if one lay among the held atoms, or if it stood over 6 Å above the starting top. DFT calculated 17 of them and relaxed 8, with PET-MAD-S choosing the optimiser's steps. DFT ranked them without spin, apart from the few that had a search for lower states, and then tried 16 of the others again with spin. The lowest in this cell needn't be the real surface's form, nor one that it can reach.", "known_errors": "This kind's check against measurements passed for structures, and missed for energies and levels. In r²SCAN+rVV10, 25 bond lengths of adatoms on metals, Si and Ge were off by a mean 1.3% (0.03 Å), and the commonest site was right in all 30 layers, though for I on Ni(100) the lowest structure was a rebuilt one, and not the measured overlayer. It overbound H, O, Cl and I on metals by a mean 12% of the bond to the free atom (0.41 eV in 14 cases, against a mark of 8%), and by 28% in the four with a halogen. On those 14, rev-vdW-DF2 erred by 12% and RPBE by 5%. They take the lowest calculated coverage, which can be below the measured one. In r²SCAN+rVV10, eight changes of a work function, ionisation energy or electron affinity were off by a mean 38% (0.51 eV, against a mark of 25%), and 11 of 12 measured signs were right. The largest error was 87% (2.6 eV), for O on diamond, where the search found a rebuilt layer that the real surface needn't have. Against nine measured enthalpies of reactions among main-group gases, the bare electronic energies were off by a mean 2% (0.16 eV) in r²SCAN+rVV10, 8% in RPBE, 5% in rev-vdW-DF2 and 2% in HSE06. Against four of tungsten's fluorides, which also lack spin–orbit coupling, r²SCAN+rVV10 overbound by a mean 7% (0.9 eV). Removal energies haven't been checked against measurements, and aren't etch rates. They can jump by several eV between coverages, with how well the hole heals. Of about 1,600 whose remaining atoms another calculation also reached, a fifth were over 10% lower with the rest in its lowest known form. RPBE's removal energies can be far below the others'. In one test each on Si, TiN and HfO₂, relaxing the slabs in RPBE at its own volume raised them by 1, 5 and 19% (up to 0.65 eV), which closed under a fifth of that difference. A second search, twice as hard and from another seed, ended over 0.05 eV a cell above or below the first in 3 of 78 plain overlayers, and in 33 of 76 rebuilt layers. Those 33 differed by a median 3% of the mean reaction energy (0.04 eV), and four by over 10%. On the same structures and one k-point, VASP differed from our DFT code by a mean 0.7% in both 173 reaction energies (0.01 eV) and 100 removal energies (0.03 eV). Lower structures can still have been missed. A rebuilt layer's shift of levels depends on the structure that its search ended in, which all the methods share. In 76 such layers a second search moved it by a mean 22% (0.24 eV) in r²SCAN+rVV10, and by up to 2 eV, with a change of sign. It moved 78 plain overlayers' shifts by a mean 4%, and seven of those by 0.05 to 0.5 eV. We relaxed two coverages of F on this face again in r²SCAN+rVV10, on a slab with two more free layers. That moved their mean energies from F₂ by under 1%, and their changes of the work function by at most 0.07 eV (3%).", "lowest_structure_in_r²SCAN+rVV10": "Back bonds broken in the cell: 8. Added atoms that lie beneath a neighbour: 5. Atoms other than H, N, O, S and halogens that lie over 1.2 Å from the starting places that they best match: 2 Mo (up to 4.7 Å; 1 lifted by over 1.5 Å, and at most 2.3). New bonds among the surface's own atoms: 2 Mo–Mo.", "reaction_energies_eV (negative is downhill)": [{"reaction": "1/2 N₂(g) → N(surface)", "mean_from_the_starting_surface": {"r²SCAN+rVV10": -1.45, "RPBE": -0.88, "rev-vdW-DF2": -1.37}, "methods_on_its_sign": "they agree", "mean_from_9_to_12_in_the_cell": {"r²SCAN+rVV10": -0.72, "RPBE": -0.09, "rev-vdW-DF2": -0.7}}, {"reaction": "N(g) → N(surface)", "mean_from_the_starting_surface": {"r²SCAN+rVV10": -6.24, "RPBE": -5.93, "rev-vdW-DF2": -6.52}, "methods_on_its_sign": "they agree"}, {"reaction": "NH₃(g) → N(surface) + 3/2 H₂(g)", "mean_from_the_starting_surface": {"r²SCAN+rVV10": -0.45, "RPBE": -0.07, "rev-vdW-DF2": -0.53}, "methods_on_its_sign": "they agree"}], "taking_off_an_atom": {"about": "The energy to take one atom of the surface into the gas, alone or with ligands from within 5 Å. PET-MAD-S ranked up to 12 unlike atoms that have enough within that reach, mostly with only their own and the nearest others, and DFT relaxed what the easiest of those left behind. That had no further search, so each value is an upper bound on its reaction's energy in this cell. A lone atom was taken from a modified site. Bonds and moves are net changes, since a like atom can drop into the hole. Only these products were tried.", "from_this_surface": [{"leaves_as": "Mo(g)", "its_unpaired_electrons_in_r²SCAN+rVV10": 6, "energy_eV": {"r²SCAN+rVV10": 6.6, "RPBE": 5.84, "rev-vdW-DF2": 7.39}, "methods_on_the_sign": "they agree", "bonds_cut": {"Mo–Mo": 6, "Mo–N": 3}, "atoms_tried": 12, "largest_move_of_the_rest_Å": 0.54}], "from_the_starting_surface": [{"leaves_as": "Mo(g)", "its_unpaired_electrons_in_r²SCAN+rVV10": 6, "energy_eV": {"r²SCAN+rVV10": 7.62, "RPBE": 7.07, "rev-vdW-DF2": 8.24}, "methods_on_the_sign": "they agree", "bonds_cut": {"Mo–Mo": 6}, "atoms_tried": 1, "largest_move_of_the_rest_Å": 0.08}]}, "the_modified_layer": {"about": "All in r²SCAN+rVV10, as means over each group. For the surface's own atoms, two numbers are the values before and after the modification. Bonds are judged by distance. A back bond joins two of the starting surface's atoms, other than H and terminal groups, and counts as broken once it's 25% longer or another atom has gone into it. ICOHP (more negative for a stronger covalent bond, and not a bond energy) and the bond order ICOBI come from our DFT code's own, still provisional projection, and compare only between bonds of the same elements. Bader's charges are left out where their basins are in doubt. Löwdin's depend on the projection, and show only trends.", "added_atoms": [{"atoms": "3 N, bonded to 3 Mo", "height_over_those_Å": 0.98, "Bader_charge_e": -1.25, "Löwdin_charge_e": -0.65, "N–Mo": {"length_Å": 1.974, "range_Å": [1.88, 2.1], "ICOHP_eV": -5.54, "ICOBI": 0.83}}, {"atoms": "3 N, bonded to 4 Mo, with at least one of those over 0.6 Å above it", "height_over_those_Å": 0.62, "Bader_charge_e": -1.34, "Löwdin_charge_e": -0.69, "N–Mo": {"length_Å": 2.073, "range_Å": [1.9, 2.27], "ICOHP_eV": -4.35, "ICOBI": 0.65}}, {"atoms": "2 N, bonded to 4 Mo", "height_over_those_Å": 0.62, "Bader_charge_e": -1.34, "Löwdin_charge_e": -0.68, "N–Mo": {"length_Å": 2.063, "range_Å": [1.89, 2.31], "ICOHP_eV": -4.37, "ICOBI": 0.63}}, {"atoms": "1 N, bonded to 6 Mo, with at least one of those over 0.6 Å above it", "height_over_those_Å": 0.09, "Bader_charge_e": -1.56, "Löwdin_charge_e": -0.72, "N–Mo": {"length_Å": 2.129, "range_Å": [1.97, 2.27], "ICOHP_eV": -3.37, "ICOBI": 0.44}}, {"atoms": "1 N, bonded to 2 Mo", "height_over_those_Å": 1.16, "Bader_charge_e": -1.19, "Löwdin_charge_e": -0.66, "N–Mo": {"length_Å": 1.868, "ICOHP_eV": -7.58, "ICOBI": 1.23}}, {"atoms": "1 N, bonded to 5 Mo", "height_over_those_Å": 0.5, "Bader_charge_e": -1.47, "Löwdin_charge_e": -0.7, "N–Mo": {"length_Å": 2.078, "range_Å": [1.95, 2.27], "ICOHP_eV": -3.91, "ICOBI": 0.52}}, {"atoms": "1 N, bonded to 5 Mo, with at least one of those over 0.6 Å above it", "height_over_those_Å": 0.09, "Bader_charge_e": -1.5, "Löwdin_charge_e": -0.69, "N–Mo": {"length_Å": 2.05, "range_Å": [2.02, 2.12], "ICOHP_eV": -4.06, "ICOBI": 0.54}}], "lowest_and_highest_added_atom_over_the_starting_top_Å": [-0.84, 2.99], "mean_distance_to_the_nearest_like_added_atom_Å": {"N": 2.85}, "the_surface's_atoms": [{"atoms": "7 Mo, bonded to 1 N of the added atoms", "rise_Å": 0.01, "Bader_charge_e": [0.07, 0.27], "change_of_Löwdin_charge_e": 0.08, "back_bonds_an_atom": {"before": 8.0, "kept": 7.3, "broken": 0.7, "new": {"Mo": 0.9}}, "kept_back_bonds": {"to": "Mo", "length_Å": [2.711, 2.765], "ICOHP_eV": [-2.03, -1.85], "ICOBI": [0.498, 0.449]}}, {"atoms": "7 Mo, bonded to 3 N of the added atoms", "rise_Å": 0.11, "Bader_charge_e": [-0.07, 0.98], "change_of_Löwdin_charge_e": 0.53, "back_bonds_an_atom": {"before": 6.0, "kept": 5.7, "broken": 0.3, "new": {"Mo": 1.9}}, "kept_back_bonds": {"to": "Mo", "length_Å": [2.694, 2.837], "ICOHP_eV": [-2.27, -1.34], "ICOBI": [0.628, 0.332]}}, {"atoms": "1 lifted Mo, bonded to 3 N of the added atoms", "rise_Å": 2.26, "Bader_charge_e": [-0.07, 1.45], "change_of_Löwdin_charge_e": 0.86, "back_bonds_an_atom": {"before": 6.0, "kept": 1.0, "broken": 5.0, "new": {"Mo": 3.0}}, "kept_back_bonds": {"to": "Mo", "length_Å": [2.724, 2.819], "ICOHP_eV": [-2.23, -1.26], "ICOBI": [0.603, 0.403]}}, {"atoms": "4 Mo, bonded to 4 N of the added atoms", "rise_Å": 0.63, "Bader_charge_e": [-0.07, 1.46], "change_of_Löwdin_charge_e": 0.79, "back_bonds_an_atom": {"before": 6.0, "kept": 5.0, "broken": 1.0, "new": {"Mo": 0.8}}, "kept_back_bonds": {"to": "Mo", "length_Å": [2.702, 2.893], "ICOHP_eV": [-2.26, -0.97], "ICOBI": [0.621, 0.247]}}], "broken_back_bonds_in_the_cell": 8}, "levels_eV": {"work_function_before_and_after": {"r²SCAN+rVV10": [4.66, 4.8], "RPBE": [4.38, 4.58], "rev-vdW-DF2": [4.78, 5.0]}, "its_change": {"r²SCAN+rVV10": 0.14, "RPBE": 0.2, "rev-vdW-DF2": 0.23}}, "other_structures": {"others_that_r²SCAN+rVV10_relaxed_to_within_0.01_to_0.2_eV_a_cell": 2}, "structure": {"about": "Relaxed in r²SCAN+rVV10, in Cartesian Å, and without its 36 deepest atoms.", "cell": [[10.428, 0.0, 0.0], [-3.792, 8.044, 0.0], [0.0, 0.0, 28.0]], "added": ["N -2.04 7.86 13.79", "N -2.15 4.73 12.44", "N 0.49 5.94 12.31", "N 8.01 1.56 12.12", "N 0.51 2.60 12.11", "N 5.46 3.09 12.05", "N 3.00 4.49 11.98", "N 1.58 8.04 10.98", "N -3.71 7.95 10.91", "N 2.72 1.21 10.83", "N 4.10 6.57 10.80", "N 6.74 4.30 9.96"], "others": ["Mo -1.26 6.31 13.06", "Mo 1.33 0.68 12.20", "Mo 7.35 3.33 11.56", "Mo -0.37 4.46 11.07", "Mo 2.09 5.99 11.05", "Mo 2.07 3.14 11.00", "Mo 4.71 4.69 10.91", "Mo 7.29 0.31 10.91", "Mo 4.64 1.85 10.90", "Mo -0.82 1.82 10.86", "Mo -0.35 7.35 10.85", "Mo 7.50 6.10 10.80", "Mo 8.50 3.97 8.80", "Mo 0.97 5.30 8.77", "Mo 0.03 0.02 8.76", "Mo 5.71 2.72 8.73", "Mo 1.49 8.01 8.71", "Mo 2.81 1.31 8.71", "Mo 3.34 3.99 8.67", "Mo 3.87 6.64 8.66", "Mo -1.40 6.64 8.65", "Mo 0.45 2.69 8.61", "Mo 8.04 1.32 8.61", "Mo 6.12 5.48 8.44"]}, "run_times": ["r²SCAN+rVV10 relaxation of the starting surface in our DFT code, with other functionals' single points (60 atoms): 2,404 s on 16 vCPUs (AMD EPYC).", "r²SCAN+rVV10 relaxations of a gas in our DFT code, with other functionals' single points, 5 runs (1 to 4 atoms): 29 to 924 s each on 8 vCPUs (AMD EPYC, Intel Xeon).", "relaxations with the treatment undone, on the learned potential PET-MAD-S (1.6): 13 s on 32 vCPUs (AMD EPYC 9755).", "r²SCAN+rVV10 relaxations of the surfaces that products leave behind, in our DFT code, with other functionals' single points, 2 runs (59 to 71 atoms): 1,392 to 5,517 s each on 32 vCPUs (AMD EPYC, Intel Xeon).", "basin hopping on the learned potentials PET-MAD-XS and PET-MAD-S (1.6), 2 runs (72 atoms): 1,202 to 1,414 s each on 16 vCPUs (AMD EPYC, Intel Xeon).", "random changes to structures, with no calculation: 5 s on 4 vCPUs (Intel Xeon).", "relaxations with a learned potential, and not DFT, 3 runs (72 atoms): 1 to 23 s each on one shared H100.", "r²SCAN+rVV10 relaxations of a coverage's candidates in our DFT code, with other functionals' single points, 2 runs (72 atoms): 6,352 to 10,308 s each on 32 vCPUs (Intel Xeon)."]}